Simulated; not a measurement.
{"material": "CuPd(110) on MgO(001) (rock salt structure)", "family": "metal films on oxides and halides", "design": {"metal": "CuPd(110)", "substrate": "MgO(001)"}, "interface": "CuPd(110) on MgO(001) (rock salt structure)", "metal_structure": "caesium chloride", "model": "A clean film on a clean face, at 0 K. It is strained to a common cell with at least six of its atoms to a layer, and never to a smaller one or a multiple of that, even where the two lattices match, so it usually meets the face at many different sites. The work of adhesion is the work to part them, or twice the metal's surface energy if that is less. The contact angle follows from it by the Young–Dupré equation.", "method": "r²SCAN+rVV10 with PAW at 450 eV, in the DFT code. The learned potential PET-MAD searched for the face's reconstruction and the film's placing, and DFT relaxed the lowest that it found, with the ceramic's lower half held and the film's outer layers rigid. There is no dipole correction. Each material's crystal and surface energy, and an insulator's band edges, were calculated once beforehand, and aren't among this design's timed runs.", "check_against_measurements": {"summary": "The work of adhesion was compared with published wetting, mostly read at second hand (Harding 1970, Ogino 1973, Li 1992, Gladkikh 2015, and others). Nearly all is of liquid drops, whose works were divided by 0.78, the median ratio of the liquids' measured tensions to the calculated surface energies. On 46 pairs, changes were 0.73 J/m² off, against 0.84 for predicting none, but changes of substrate alone were no better than predicting none, and Fe, Co and Ni on silica came out about 1 J/m² too low. So the least change is supported only for a change of metal. A single contact angle, fitted to all pairs, does better, at 0.60. Pairs that reacted in the laboratory were left out, though some are allowed here, such as Ti on MgO. The angle was not scored, and the height and the barrier are unchecked. Three pairs that were found later, on Y₂O₃ and BaTiO₃, were missed by 0.4 to 0.6 J/m², and leave those figures nearly as they are. Only 16 of the listed crystals were compared, so the rest are unchecked, as are films of Sb, Bi and compounds.", "properties": {"work of adhesion": {"bar": "missed, with an error in a change of 0.73 J/m² where at most 0.45 was allowed, and 73% of signs right where 80% were needed", "least_change_taken_as_resolved": "0.8 J/m²"}}, "failed": {"a work of adhesion's change between two substrates": "an error in a change of 0.68 J/m², against a bar of 0.45 and 0.60 for predicting no change"}}, "warnings": ["The film is perfectly ordered, and none of its elements is let gather at a face. Its contact angle is only formal."], "work_of_adhesion_J_per_m2": 1.05, "work_to_part_J_per_m2": 1.05, "work_to_part_before_sides_relax_J_per_m2": 1.21, "work_to_part_by_PET_MAD_J_per_m2": 0.7, "given_back_as_sides_relax_J_per_m2": {"film": 0.12, "ceramic": 0.04}, "contact_angle_degrees": 118, "metal_surface_energy_J_per_m2": 1.95, "ceramic_surface_energy_mean_of_both_faces_J_per_m2": 1.26, "first_layer_above_highest_ceramic_atom_angstrom": 2.47, "first_layer_to_nearest_ceramic_atom": {"Cu–O": {"least_angstrom": 2.26, "mean_angstrom": 2.75, "film_atoms": 7, "film_atoms_near_the_least": 3, "near_means_within_angstrom": 0.35}, "Cu–Mg": {"least_angstrom": 2.73, "mean_angstrom": 2.84, "film_atoms": 7, "film_atoms_near_the_least": 6, "near_means_within_angstrom": 0.35}, "Pd–O": {"least_angstrom": 2.37, "mean_angstrom": 2.77, "film_atoms": 7, "film_atoms_near_the_least": 4, "near_means_within_angstrom": 0.35}, "Pd–Mg": {"least_angstrom": 2.71, "mean_angstrom": 2.84, "film_atoms": 7, "film_atoms_near_the_least": 6, "near_means_within_angstrom": 0.35}}, "in_the_top_angstrom_of_a_cell_of_the_bare_face": "1 O and 1 Mg", "area_angstrom2": 88.0, "film_principal_strains": [0.0103, 0.0002], "angle_as_laid_between_film_shortest_in_plane_bond_and_face_shortest_repeat_degrees": 9.5, "k_mesh": [6, 1, 1], "electron_barrier_with_HSE06_edges_eV": 3.74, "ceramic_HSE06_gap_on_its_mesh_eV": 6.61, "barrier_range_over_the_middle_atoms_eV": 0.21, "barrier_definition": "The bulk's HSE06 conduction edge, lined up on the electrostatic potential at the slab's middle atoms, less the slab's r²SCAN+rVV10 Fermi level. The range is the span of those atoms' line-ups. That span is between single sites of a thin, relaxed slab, and isn't the mean's error. In 173 test designs the innermost atoms alone moved the mean by at most about 0.25 eV.", "bulk_HSE06_and_r2SCAN_edges_seconds_on_16_CPUs": 3, "crystals": ["CuPd is indexed in Pm-3m, with a = 2.966 Å, as DFT relaxed it. It started from the Crystallography Open Database's entry 9008813, which PET-MAD relaxed first."], "structure_relaxed_by_PET_MAD": {"cell_angstrom": [[2.966, 2.966, 0.0], [-14.832, 14.832, 0.0], [0.0, 0.0, 26.236]], "elements": ["O", "O", "O", "O", "O", "O", "O", "O", "O", "O", "Mg", "Mg", "Mg", "Mg", "Mg", "Mg", "Mg", "Mg", "Mg", "Mg", "O", "O", "O", "O", "O", "O", "O", "O", "O", "O", "Mg", "Mg", "Mg", "Mg", "Mg", "Mg", "Mg", "Mg", "Mg", "Mg", "O", "O", "O", "O", "O", "O", "O", "O", "O", "O", "Mg", "Mg", "Mg", "Mg", "Mg", "Mg", "Mg", "Mg", "Mg", "Mg", "O", "O", "O", "O", "O", "O", "O", "O", "O", "O", "Mg", "Mg", "Mg", "Mg", "Mg", "Mg", "Mg", "Mg", "Mg", "Mg", "Pd", "Pd", "Pd", "Pd", "Pd", "Pd", "Pd", "Cu", "Cu", "Cu", "Cu", "Cu", "Cu", "Cu", "Pd", "Pd", "Pd", "Pd", "Pd", "Pd", "Pd", "Cu", "Cu", "Cu", "Cu", "Cu", "Cu", "Cu", "Pd", "Pd", "Pd", "Pd", "Pd", "Pd", "Pd", "Cu", "Cu", "Cu", "Cu", "Cu", "Cu", "Cu", "Pd", "Pd", "Pd", "Pd", "Pd", "Pd", "Pd", "Cu", "Cu", "Cu", "Cu", "Cu", "Cu", "Cu"], "positions_angstrom": [[-10.383, 13.349, 5.5], [-10.383, 16.316, 5.5], [-7.416, 10.383, 5.5], [-7.416, 13.349, 5.5], [-4.45, 7.416, 5.5], [-4.45, 10.383, 5.5], [-1.483, 4.45, 5.5], [-1.483, 7.416, 5.5], [1.483, 1.483, 5.5], [1.483, 4.45, 5.5], [-8.899, 14.832, 5.54], [-11.866, 14.832, 5.54], [-5.933, 11.866, 5.54], [-8.899, 11.866, 5.54], [-2.966, 8.899, 5.54], [-5.933, 8.899, 5.54], [-0.0, 5.933, 5.54], [-2.966, 5.933, 5.54], [2.966, 2.966, 5.54], [-0.0, 2.966, 5.54], [-11.866, 11.866, 7.622], [-11.866, 14.832, 7.622], [-8.899, 8.899, 7.622], [-8.899, 11.866, 7.622], [-5.933, 5.933, 7.622], [-5.933, 8.899, 7.622], [-2.966, 2.966, 7.622], [-2.966, 5.933, 7.622], [0.0, 0.0, 7.622], [-0.0, 2.966, 7.622], [-10.383, 13.349, 7.622], [-10.383, 16.316, 7.622], [-7.416, 10.383, 7.622], [-7.416, 13.349, 7.622], [-4.45, 7.416, 7.622], [-4.45, 10.383, 7.622], [-1.483, 4.45, 7.622], [-1.483, 7.416, 7.622], [1.483, 1.483, 7.622], [1.483, 4.45, 7.622], [-10.373, 13.341, 9.722], [-10.377, 16.311, 9.716], [-7.422, 10.39, 9.729], [-7.412, 13.347, 9.728], [-4.445, 7.413, 9.716], [-4.456, 10.391, 9.721], [-1.48, 4.448, 9.736], [-1.472, 7.406, 9.728], [1.478, 1.49, 9.714], [1.476, 4.459, 9.729], [-11.865, 11.866, 9.731], [-11.864, 14.831, 9.73], [-8.899, 8.9, 9.733], [-8.899, 11.866, 9.725], [-5.933, 5.934, 9.731], [-5.933, 8.901, 9.733], [-2.965, 2.966, 9.734], [-2.965, 5.932, 9.732], [0.003, -0.002, 9.731], [0.001, 2.966, 9.729], [-8.884, 14.821, 11.83], [-11.859, 14.828, 11.8], [-5.942, 11.878, 11.855], [-8.895, 11.865, 11.842], [-2.961, 8.898, 11.79], [-5.938, 8.908, 11.815], [0.007, 5.93, 11.879], [-2.954, 5.924, 11.838], [2.965, 2.972, 11.798], [-0.002, 2.972, 11.842], [-10.38, 13.349, 11.865], [-13.345, 13.348, 11.857], [-7.417, 10.386, 11.873], [-10.382, 10.386, 11.854], [-4.448, 7.418, 11.862], [-7.411, 7.415, 11.857], [-1.477, 4.447, 11.881], [-4.452, 4.455, 11.86], [1.491, 1.479, 11.855], [-1.472, 1.475, 11.86], [-10.076, 18.968, 14.593], [-12.16, 21.052, 14.311], [-14.416, 23.308, 14.343], [-16.474, 25.365, 14.617], [-18.51, 27.401, 14.459], [-20.712, 29.603, 14.283], [-22.872, 31.764, 14.516], [-12.587, 18.513, 14.462], [-14.781, 20.708, 14.204], [-16.933, 22.859, 14.515], [-18.974, 24.901, 14.597], [-21.052, 26.979, 14.251], [-23.313, 29.24, 14.313], [-25.373, 31.3, 14.619], [-11.619, 17.53, 16.614], [-13.745, 19.656, 16.455], [-15.789, 21.7, 16.481], [-17.936, 23.847, 16.626], [-20.118, 26.029, 16.536], [-22.178, 28.091, 16.404], [-24.259, 30.171, 16.565], [-11.22, 20.098, 16.538], [-13.284, 22.162, 16.398], [-15.358, 24.235, 16.564], [-17.556, 26.432, 16.612], [-19.674, 28.553, 16.45], [-21.722, 30.6, 16.484], [-23.869, 32.745, 16.624], [-10.109, 18.987, 18.639], [-12.228, 21.106, 18.639], [-14.347, 23.224, 18.639], [-16.466, 25.343, 18.639], [-18.584, 27.462, 18.639], [-20.703, 29.581, 18.639], [-22.822, 31.7, 18.639], [-12.652, 18.563, 18.639], [-14.77, 20.682, 18.639], [-16.889, 22.801, 18.639], [-19.008, 24.92, 18.639], [-21.127, 27.038, 18.639], [-23.246, 29.157, 18.639], [-25.365, 31.276, 18.639], [-11.592, 17.503, 20.736], [-13.711, 19.622, 20.736], [-15.83, 21.741, 20.736], [-17.949, 23.86, 20.736], [-20.068, 25.979, 20.736], [-22.187, 28.098, 20.736], [-24.306, 30.217, 20.736], [-11.168, 20.046, 20.736], [-13.287, 22.165, 20.736], [-15.406, 24.284, 20.736], [-17.525, 26.403, 20.736], [-19.644, 28.522, 20.736], [-21.763, 30.641, 20.736], [-23.882, 32.76, 20.736]]}, "structure_relaxed_by_DFT": {"cell_angstrom": [[2.966, 2.966, 0.0], [-14.832, 14.832, 0.0], [0.0, 0.0, 26.236]], "elements": ["O", "O", "O", "O", "O", "O", "O", "O", "O", "O", "Mg", "Mg", "Mg", "Mg", "Mg", "Mg", "Mg", "Mg", "Mg", "Mg", "O", "O", "O", "O", "O", "O", "O", "O", "O", "O", "Mg", "Mg", "Mg", "Mg", "Mg", "Mg", "Mg", "Mg", "Mg", "Mg", "O", "O", "O", "O", "O", "O", "O", "O", "O", "O", "Mg", "Mg", "Mg", "Mg", "Mg", "Mg", "Mg", "Mg", "Mg", "Mg", "O", "O", "O", "O", "O", "O", "O", "O", "O", "O", "Mg", "Mg", "Mg", "Mg", "Mg", "Mg", "Mg", "Mg", "Mg", "Mg", "Pd", "Pd", "Pd", "Pd", "Pd", "Pd", "Pd", "Cu", "Cu", "Cu", "Cu", "Cu", "Cu", "Cu", "Pd", "Pd", "Pd", "Pd", "Pd", "Pd", "Pd", "Cu", "Cu", "Cu", "Cu", "Cu", "Cu", "Cu", "Pd", "Pd", "Pd", "Pd", "Pd", "Pd", "Pd", "Cu", "Cu", "Cu", "Cu", "Cu", "Cu", "Cu", "Pd", "Pd", "Pd", "Pd", "Pd", "Pd", "Pd", "Cu", "Cu", "Cu", "Cu", "Cu", "Cu", "Cu"], "positions_angstrom": [[-10.383, 13.349, 5.5], [-10.383, 16.316, 5.5], [-7.416, 10.383, 5.5], [-7.416, 13.349, 5.5], [-4.45, 7.416, 5.5], [-4.45, 10.383, 5.5], [-1.483, 4.45, 5.5], [-1.483, 7.416, 5.5], [1.483, 1.483, 5.5], [1.483, 4.45, 5.5], [-8.899, 14.832, 5.54], [-11.866, 14.832, 5.54], [-5.933, 11.866, 5.54], [-8.899, 11.866, 5.54], [-2.966, 8.899, 5.54], [-5.933, 8.899, 5.54], [0.0, 5.933, 5.54], [-2.966, 5.933, 5.54], [2.966, 2.966, 5.54], [0.0, 2.966, 5.54], [-11.866, 11.866, 7.622], [-11.866, 14.832, 7.622], [-8.899, 8.899, 7.622], [-8.899, 11.866, 7.622], [-5.933, 5.933, 7.622], [-5.933, 8.899, 7.622], [-2.966, 2.966, 7.622], [-2.966, 5.933, 7.622], [0.0, 0.0, 7.622], [0.0, 2.966, 7.622], [-10.383, 13.349, 7.622], [-10.383, 16.316, 7.622], [-7.416, 10.383, 7.622], [-7.416, 13.349, 7.622], [-4.45, 7.416, 7.622], [-4.45, 10.383, 7.622], [-1.483, 4.45, 7.622], [-1.483, 7.416, 7.622], [1.483, 1.483, 7.622], [1.483, 4.45, 7.622], [-10.374, 13.34, 9.727], [-10.376, 16.309, 9.722], [-7.424, 10.39, 9.732], [-7.414, 13.346, 9.73], [-4.447, 7.413, 9.72], [-4.461, 10.393, 9.727], [-1.482, 4.448, 9.739], [-1.472, 7.404, 9.732], [1.477, 1.489, 9.719], [1.472, 4.46, 9.73], [-11.867, 11.866, 9.72], [-11.865, 14.831, 9.718], [-8.9, 8.9, 9.718], [-8.901, 11.866, 9.71], [-5.934, 5.934, 9.72], [-5.935, 8.901, 9.72], [-2.966, 2.966, 9.719], [-2.966, 5.932, 9.718], [0.001, -0.002, 9.719], [0.0, 2.965, 9.714], [-8.88, 14.812, 11.85], [-11.857, 14.822, 11.794], [-5.953, 11.884, 11.875], [-8.898, 11.863, 11.828], [-2.962, 8.894, 11.783], [-5.951, 8.916, 11.809], [0.004, 5.927, 11.888], [-2.952, 5.917, 11.836], [2.956, 2.976, 11.793], [-0.011, 2.976, 11.835], [-10.383, 13.348, 11.83], [-13.353, 13.352, 11.841], [-7.423, 10.388, 11.832], [-10.386, 10.384, 11.825], [-4.455, 7.421, 11.833], [-7.412, 7.411, 11.843], [-1.481, 4.445, 11.839], [-4.458, 4.456, 11.837], [1.489, 1.477, 11.828], [-1.475, 1.474, 11.832], [-10.073, 18.959, 14.515], [-12.133, 21.022, 14.217], [-14.448, 23.337, 14.242], [-16.477, 25.363, 14.539], [-18.484, 27.372, 14.356], [-20.722, 29.612, 14.2], [-22.893, 31.78, 14.428], [-12.561, 18.482, 14.386], [-14.784, 20.708, 14.146], [-16.955, 22.876, 14.453], [-18.966, 24.887, 14.54], [-21.032, 26.955, 14.163], [-23.35, 29.272, 14.214], [-25.38, 31.3, 14.563], [-11.621, 17.537, 16.524], [-13.743, 19.659, 16.346], [-15.784, 21.7, 16.379], [-17.932, 23.848, 16.538], [-20.122, 26.039, 16.437], [-22.178, 28.095, 16.283], [-24.25, 30.167, 16.47], [-11.219, 20.101, 16.445], [-13.281, 22.164, 16.28], [-15.352, 24.234, 16.472], [-17.556, 26.439, 16.517], [-19.67, 28.553, 16.338], [-21.721, 30.604, 16.381], [-23.864, 32.746, 16.532], [-10.108, 18.989, 18.52], [-12.227, 21.108, 18.52], [-14.346, 23.227, 18.52], [-16.465, 25.346, 18.52], [-18.584, 27.465, 18.52], [-20.703, 29.584, 18.52], [-22.822, 31.702, 18.52], [-12.651, 18.565, 18.52], [-14.77, 20.684, 18.52], [-16.888, 22.803, 18.52], [-19.007, 24.922, 18.52], [-21.126, 27.041, 18.52], [-23.245, 29.16, 18.52], [-25.364, 31.279, 18.52], [-11.591, 17.506, 20.617], [-13.71, 19.625, 20.617], [-15.829, 21.744, 20.617], [-17.948, 23.863, 20.617], [-20.067, 25.982, 20.617], [-22.186, 28.1, 20.617], [-24.305, 30.219, 20.617], [-11.168, 20.048, 20.617], [-13.286, 22.167, 20.617], [-15.405, 24.286, 20.617], [-17.524, 26.405, 20.617], [-19.643, 28.524, 20.617], [-21.762, 30.643, 20.617], [-23.881, 32.762, 20.617]]}, "run_times": ["search of a film's placings with PET-MAD (136 atoms): 102 s on 16 vCPUs (AMD EPYC).", "r²SCAN+rVV10 relaxation of a slab, 5 runs (56 to 136 atoms): 35 to 299 s each on 16 vCPUs (AMD EPYC).", "r²SCAN+rVV10 levels of a slab (136 atoms): 119 s on 16 vCPUs (AMD EPYC)."]}